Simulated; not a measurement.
{"material": "Ti₂Ga on GaP(110)", "family": "metallic compounds on III–V and II–VI semiconductors", "design": {"semiconductor": "GaP", "face": "(110)", "contact": "Ti2Ga"}, "name": "Ti₂Ga on GaP(110)", "semiconductor": "GaP", "semiconductor_face": "(110)", "contact": "Ti2Ga", "contact_structure": "relaxed from COD 1522382", "contact_space_group": "P6_3/mmc", "spin": "none, so any magnetic order is left out", "terminating_element": null, "segregated_element": null, "method": "Periodic cells of alternating semiconductor and contact, each with two interfaces and its own orientation of the contact, which takes the strain. The learned potential PET-MAD chose each cell's endings and arrangement. Our DFT code then relaxed all but the semiconductor's middle in r²SCAN (PAW, 480 eV). A barrier joins r²SCAN's Fermi level to the bulk's HSE06 band edges through the electrostatic potential in that middle, with spin–orbit coupling in the valence edge. It and the interface energy are means of the cell's two interfaces. The interface energy is against the bulk semiconductor and the strained contact, whose strain energy is the learned potential's, at the chemical potentials given, which are in the middle of any range that is left free, and against the pure element for any added atoms. That with no reservoir has each cell at the potentials that favour it least, of those that the two crystals allow. A relaxation has settled once its forces are under 0.12 eV/Å and the next step promises under 0.03 eV, or once they are under 0.35 eV/Å and two steps have gained under 0.03 eV.", "check_against_measurements": {"summary": "This method failed its comparison with measurements on such contacts. Against 47 published barriers of cleanly laid contacts on III–V crystals, nearly all pure metals and two on an antimony-covered face, it was 0.30 eV off (root mean square), and 0.19 eV too low on average. The difference between two contacts on one crystal was 0.22 eV off, which is worse than the 0.17 eV of predicting none, though the difference between two semiconductors under one metal did beat that. These compounds, the ordered alloys and interface energies are unchecked. So these values are this method's, and aren't known to be a real contact's.", "properties": {}}, "notes": ["every interface is clean and at 0 K; the search lets the outer 3 to 4 Å of each crystal mix, which for a reactive metal can take up most or all of the contact, as that may be only 11 Å thick", "the search is short and can miss the lowest arrangement, and the barriers have no image lowering or band bending", "the k-mesh is shifted to leave out the zone's centre, so states at a band's very edge aren't sampled; a negative barrier means that the Fermi level lies in the band, and its size is rough", "VASP supplied the band edges' small steps from the k-mesh to the true extrema, and the spin–orbit shift"], "caution": "Some of these results are doubtful; see the notes after them.", "electron_barrier_eV": 1.08, "hole_barrier_eV": 1.15, "hse06_band_gap_eV": 2.23, "interface_energy_J_per_m2": 0.18, "interface_energy_with_no_reservoir_J_per_m2": 0.75, "values_are": "means over the cells", "cells_without_a_result": 0, "barrier_standard_error_eV": 0.1, "barrier_standard_error_is": "from the 0.14 eV by which such a contact's cells usually scatter", "chemical_potentials_against_the_elements_eV": {"Ga": -0.53, "P": -0.53, "Ti": -0.43}, "cells": [{"contact_face": "(10-11)", "contact_strains_percent": [-1.2, -6.2], "area_angstrom2": 84.0, "formula": "Ga71P53Ti60", "electron_barrier_eV": 1.14, "hole_barrier_eV": 1.1, "interface_energy_J_per_m2": 0.07, "depth_of_the_deepest_atom_whose_bonding_differs_from_the_bulks_angstrom": 3.9, "k_mesh": [4, 2, 1], "largest_force_eV_per_angstrom": 0.08, "relaxation_settled": true, "thickest_mixed_layer_angstrom": 1.8, "contact_atoms": 84, "contact_atoms_over_3.6_angstrom_from_the_semiconductors": 47, "structure_from_the_learned_potential": {"lattice_angstrom": [[3.854, 5.45, 0.0], [-11.561, 5.45, 0.0], [2.173, -0.559, 39.069]], "species": ["Ti", "Ti", "Ti", "Ga", "Ga", "Ga", "Ti", "Ti", "Ti", "Ga", "Ga", "Ga", "Ti", "Ti", "Ti", "Ti", "Ti", "Ti", "Ti", "Ti", "Ti", "P", "P", "P", "P", "P", "P", "Ga", "Ti", "Ti", "P", "P", "Ga", "Ga", "Ga", "Ga", "Ga", "Ga", "P", "Ga", "Ga", "P", "P", "P", "Ga", "P", "Ga", "P", "Ga", "P", "Ga", "P", "Ga", "P", "Ga", "P", "Ga", "P", "Ga", "P", "Ga", "P", "Ga", "P", "Ga", "P", "Ga", "P", "Ga", "P", "Ga", "P", "Ga", "P", "Ga", "P", "Ga", "P", "Ga", "P", "Ga", "P", "Ga", "P", "Ga", "P", "Ga", "P", "Ga", "P", "Ga", "P", "Ga", "P", "Ga", "P", "Ga", "P", "Ga", "P", "P", "P", "P", "Ga", "P", "Ga", "Ga", "Ga", "Ga", "P", "Ga", "Ga", "P", "P", "Ga", "P", "P", "Ga", "P", "Ti", "P", "Ga", "Ti", "P", "Ti", "Ti", "P", "Ti", "Ti", "Ti", "Ti", "Ti", "Ti", "Ti", "Ga", "Ga", "Ti", "Ga", "Ga", "Ga", "Ti", "Ga", "Ti", "Ti", "Ti", "Ti", "Ti", "Ti", "Ti", "Ti", "Ti", "Ga", "Ga", "Ga", "Ti", "Ti", "Ti", "Ga", "Ga", "Ga", "Ti", "Ti", "Ti", "Ti", "Ti", "Ti", "Ti", "Ti", "Ti", "Ga", "Ga", "Ga", "Ti", "Ti", "Ti", "Ga", "Ga", "Ga", "Ti", "Ti", "Ti", "Ti", "Ti", "Ti"], "cartesian_positions_angstrom": [[-6.95, 9.028, -15.794], [-1.926, 1.83, -15.736], [-4.423, 5.394, -15.696], [2.734, 5.026, -14.715], [-6.317, 6.784, -14.604], [-3.793, 3.169, -14.473], [-9.006, 7.636, -14.473], [0.024, 5.857, -14.352], [-6.417, 4.026, -14.345], [-9.094, 4.879, -14.324], [-0.181, 2.971, -14.241], [-2.689, 6.652, -14.165], [-4.515, 8.157, -13.11], [-10.936, 6.248, -13.067], [-1.927, 4.441, -13.046], [-7.275, 8.839, -12.928], [1.447, 4.114, -12.586], [-4.708, 5.349, -12.422], [-7.685, 5.951, -12.263], [-2.09, 1.634, -12.121], [-1.326, 7.654, -12.046], [-6.695, 3.912, -11.797], [-0.217, 5.561, -11.784], [-9.292, 7.578, -11.81], [3.295, 5.101, -11.325], [-5.91, 7.329, -11.37], [-3.33, 3.647, -11.303], [-5.839, 10.091, -11.059], [-4.042, 8.078, -10.033], [-7.646, 8.386, -10.026], [-1.822, 6.927, -9.612], [-1.733, 1.562, -9.545], [-3.765, 5.406, -9.666], [0.204, 5.66, -9.393], [-8.422, 5.994, -9.322], [-11.29, 5.816, -9.083], [-5.773, 7.968, -7.869], [-9.626, 7.978, -7.825], [-7.805, 4.152, -7.804], [-1.92, 8.296, -7.682], [-1.94, 2.876, -7.662], [-3.864, 4.187, -7.664], [0.092, 4.061, -7.697], [-7.689, 9.418, -7.627], [-7.704, 5.434, -5.771], [-5.788, 6.814, -5.808], [-3.856, 5.496, -5.737], [-1.924, 6.845, -5.8], [-0.011, 0.008, -5.742], [-9.628, 6.786, -5.788], [0.031, 5.47, -5.774], [-1.915, 1.401, -5.795], [-5.781, 8.175, -3.854], [-7.708, 4.088, -3.854], [-5.781, 2.725, -3.854], [-3.854, 4.088, -3.854], [1.927, 2.725, -3.854], [-7.708, 9.538, -3.854], [-1.927, 2.725, -3.854], [0.0, 4.088, -3.854], [-7.708, 5.45, -1.927], [-5.781, 6.812, -1.927], [-3.854, 5.45, -1.927], [-1.927, 6.812, -1.927], [0.0, 0.0, -1.927], [-9.634, 6.812, -1.927], [0.0, 5.45, -1.927], [-1.927, 1.362, -1.927], [-5.781, 8.175, 0.0], [-7.708, 4.088, 0.0], [-1.927, 8.175, 0.0], [-3.854, 4.088, 0.0], [1.927, 2.725, 0.0], [-7.708, 9.538, 0.0], [-1.927, 2.725, 0.0], [0.0, 4.088, 0.0], [-7.708, 5.45, 1.927], [-5.781, 6.812, 1.927], [-3.854, 5.45, 1.927], [-1.927, 6.812, 1.927], [0.0, 0.0, 1.927], [-9.634, 6.812, 1.927], [0.0, 5.45, 1.927], [-1.927, 1.362, 1.927], [-5.781, 8.175, 3.854], [-7.708, 4.088, 3.854], [-5.781, 2.725, 3.854], [-3.854, 4.088, 3.854], [1.927, 2.725, 3.854], [-7.708, 9.538, 3.854], [-1.927, 2.725, 3.854], [0.0, 4.088, 3.854], [-7.707, 5.443, 5.759], [-5.774, 6.779, 5.8], [-3.836, 5.425, 5.838], [-1.936, 6.848, 5.842], [-0.002, 0.002, 5.781], [-9.635, 6.799, 5.733], [-0.03, 5.494, 5.702], [-1.942, 1.365, 5.787], [-0.054, 4.05, 7.542], [-7.721, 4.045, 7.65], [-7.681, 9.514, 7.706], [-9.624, 8.233, 7.578], [-3.857, 4.114, 7.866], [-5.769, 8.142, 7.725], [-1.973, 2.686, 7.75], [-1.928, 8.192, 7.834], [-0.073, 5.549, 9.247], [-9.631, 6.855, 9.413], [-7.731, 5.409, 9.523], [-7.585, 10.849, 9.631], [-1.915, 1.281, 9.67], [-5.829, 6.796, 9.733], [-3.809, 5.446, 9.872], [-1.961, 6.944, 9.882], [-0.499, 4.301, 11.193], [1.556, 2.384, 11.483], [-7.353, 4.357, 11.588], [-0.046, 6.576, 11.72], [-6.617, 10.19, 11.783], [-6.8, 7.597, 11.747], [-1.611, 2.448, 11.859], [-3.831, 3.613, 11.875], [-5.354, 5.453, 12.526], [-2.2, 7.936, 12.555], [2.015, 5.709, 12.755], [-8.515, 6.011, 13.137], [-2.117, 5.036, 13.075], [-8.29, 9.052, 13.166], [-4.908, 8.732, 13.252], [0.506, 3.953, 13.341], [0.323, 1.044, 13.51], [-4.125, 3.598, 14.424], [-3.901, 6.489, 14.433], [-1.533, 2.714, 14.598], [-6.666, 7.176, 14.679], [-0.351, 6.257, 14.681], [-6.545, 9.942, 14.881], [-6.774, 4.365, 14.744], [2.299, 5.276, 15.156], [-9.462, 7.901, 15.178], [-2.153, 7.646, 16.074], [-8.57, 5.695, 16.19], [0.203, 4.037, 16.214], [0.093, 1.128, 16.518], [-2.46, 4.78, 16.314], [-4.949, 8.311, 16.42], [-7.747, 9.08, 16.896], [-2.725, 1.904, 16.722], [-5.152, 5.478, 16.552], [1.94, 5.148, 17.907], [-4.472, 3.348, 17.881], [-6.945, 6.867, 17.85], [-0.765, 5.944, 18.135], [-7.144, 4.094, 18.095], [-9.772, 7.733, 18.074], [-9.855, 4.926, 18.359], [-0.926, 3.097, 18.343], [-3.442, 6.746, 18.237], [-0.17, 0.882, 19.49], [-2.741, 4.548, 19.448], [-5.304, 8.135, 19.45], [-2.916, 1.691, 19.768], [-5.465, 5.297, 19.707], [-8.04, 8.951, 19.775], [0.769, 4.285, 20.038], [-1.784, 7.913, 20.014], [-8.19, 6.126, 19.999], [-1.08, 5.696, 21.177], [-7.491, 3.89, 21.101], [-10.072, 7.511, 21.159], [-3.767, 6.511, 21.363], [-6.339, 10.156, 21.394], [-1.219, 2.879, 21.369], [2.49, 5.509, 21.634], [-3.893, 3.682, 21.61], [-6.495, 7.336, 21.615], [0.665, 6.932, 22.759], [-5.743, 5.1, 22.648], [-8.366, 8.752, 22.737], [-2.068, 7.695, 23.021], [-8.517, 5.901, 22.993], [0.459, 4.08, 23.057]]}, "structure_relaxed_in_r2scan": {"lattice_angstrom": [[3.854, 5.45, 0.0], [-11.561, 5.45, 0.0], [2.181, -0.508, 39.067]], "species": ["Ti", "Ti", "Ti", "Ga", "Ga", "Ga", "Ti", "Ti", "Ti", "Ga", "Ga", "Ga", "Ti", "Ti", "Ti", "Ti", "Ti", "Ti", "Ti", "Ti", "Ti", "P", "P", "P", "P", "P", "P", "Ga", "Ti", "Ti", "P", "P", "Ga", "Ga", "Ga", "Ga", "Ga", "Ga", "P", "Ga", "Ga", "P", "P", "P", "Ga", "P", "Ga", "P", "Ga", "P", "Ga", "P", "Ga", "P", "Ga", "P", "Ga", "P", "Ga", "P", "Ga", "P", "Ga", "P", "Ga", "P", "Ga", "P", "Ga", "P", "Ga", "P", "Ga", "P", "Ga", "P", "Ga", "P", "Ga", "P", "Ga", "P", "Ga", "P", "Ga", "P", "Ga", "P", "Ga", "P", "Ga", "P", "Ga", "P", "Ga", "P", "Ga", "P", "Ga", "P", "P", "P", "P", "Ga", "P", "Ga", "Ga", "Ga", "Ga", "P", "Ga", "Ga", "P", "P", "Ga", "P", "P", "Ga", "P", "Ti", "P", "Ga", "Ti", "P", "Ti", "Ti", "P", "Ti", "Ti", "Ti", "Ti", "Ti", "Ti", "Ti", "Ga", "Ga", "Ti", "Ga", "Ga", "Ga", "Ti", "Ga", "Ti", "Ti", "Ti", "Ti", "Ti", "Ti", "Ti", "Ti", "Ti", "Ga", "Ga", "Ga", "Ti", "Ti", "Ti", "Ga", "Ga", "Ga", "Ti", "Ti", "Ti", "Ti", "Ti", "Ti", "Ti", "Ti", "Ti", "Ga", "Ga", "Ga", "Ti", "Ti", "Ti", "Ga", "Ga", "Ga", "Ti", "Ti", "Ti", "Ti", "Ti", "Ti"], "cartesian_positions_angstrom": [[-6.958, 9.006, -15.823], [-1.911, 1.809, -15.757], [-4.415, 5.373, -15.705], [2.774, 5.024, -14.742], [-6.323, 6.764, -14.638], [-3.778, 3.146, -14.491], [-8.99, 7.618, -14.524], [0.037, 5.839, -14.412], [-6.399, 4.004, -14.375], [-9.082, 4.866, -14.347], [-0.176, 2.951, -14.243], [-2.677, 6.633, -14.176], [-4.51, 8.114, -13.158], [-10.913, 6.247, -13.089], [-1.933, 4.432, -13.085], [-7.254, 8.836, -12.93], [1.494, 4.137, -12.622], [-4.742, 5.287, -12.458], [-7.679, 5.949, -12.32], [-2.096, 1.627, -12.093], [-1.272, 7.652, -12.066], [-6.724, 3.874, -11.86], [-0.205, 5.542, -11.814], [-9.287, 7.57, -11.841], [3.34, 5.129, -11.343], [-5.887, 7.265, -11.393], [-3.304, 3.683, -11.272], [-5.822, 10.128, -11.056], [-4.089, 8.088, -10.065], [-7.656, 8.386, -10.091], [-1.85, 6.937, -9.6], [-1.765, 1.511, -9.514], [-3.792, 5.446, -9.658], [0.15, 5.646, -9.393], [-8.34, 5.969, -9.29], [-11.274, 5.801, -9.081], [-5.807, 7.96, -7.896], [-9.628, 7.962, -7.838], [-7.824, 4.149, -7.769], [-1.942, 8.309, -7.69], [-1.967, 2.864, -7.66], [-3.876, 4.201, -7.666], [0.07, 4.038, -7.701], [-7.705, 9.406, -7.627], [-7.718, 5.448, -5.757], [-5.803, 6.824, -5.8], [-3.87, 5.508, -5.738], [-1.926, 6.85, -5.805], [-0.016, 0.003, -5.754], [-9.643, 6.794, -5.777], [0.024, 5.459, -5.789], [-1.922, 1.396, -5.794], [-5.781, 8.175, -3.854], [-7.708, 4.088, -3.854], [-5.781, 2.725, -3.854], [-3.854, 4.088, -3.854], [1.927, 2.725, -3.854], [-7.708, 9.538, -3.854], [-1.927, 2.725, -3.854], [0.0, 4.088, -3.854], [-7.708, 5.45, -1.927], [-5.781, 6.812, -1.927], [-3.854, 5.45, -1.927], [-1.927, 6.812, -1.927], [0.0, 0.0, -1.927], [-9.634, 6.812, -1.927], [0.0, 5.45, -1.927], [-1.927, 1.362, -1.927], [-5.781, 8.175, 0.0], [-7.708, 4.088, 0.0], [-1.927, 8.175, 0.0], [-3.854, 4.088, 0.0], [1.927, 2.725, 0.0], [-7.708, 9.538, 0.0], [-1.927, 2.725, 0.0], [0.0, 4.088, 0.0], [-7.708, 5.45, 1.927], [-5.781, 6.812, 1.927], [-3.854, 5.45, 1.927], [-1.927, 6.812, 1.927], [0.0, 0.0, 1.927], [-9.634, 6.812, 1.927], [0.0, 5.45, 1.927], [-1.927, 1.362, 1.927], [-5.781, 8.175, 3.854], [-7.708, 4.088, 3.854], [-5.781, 2.725, 3.854], [-3.854, 4.088, 3.854], [1.927, 2.725, 3.854], [-7.708, 9.538, 3.854], [-1.927, 2.725, 3.854], [0.0, 4.088, 3.854], [-7.704, 5.444, 5.76], [-5.77, 6.784, 5.8], [-3.838, 5.42, 5.85], [-1.941, 6.852, 5.843], [0.004, 0.01, 5.777], [-9.629, 6.809, 5.732], [-0.036, 5.495, 5.71], [-1.94, 1.365, 5.785], [-0.052, 4.06, 7.554], [-7.724, 4.044, 7.64], [-7.676, 9.515, 7.679], [-9.623, 8.245, 7.576], [-3.858, 4.111, 7.873], [-5.77, 8.136, 7.735], [-1.971, 2.687, 7.754], [-1.931, 8.184, 7.855], [-0.1, 5.56, 9.271], [-9.651, 6.855, 9.392], [-7.744, 5.418, 9.504], [-7.598, 10.841, 9.615], [-1.917, 1.29, 9.665], [-5.821, 6.784, 9.735], [-3.798, 5.41, 9.932], [-1.99, 6.961, 9.915], [-0.536, 4.341, 11.218], [1.574, 2.418, 11.444], [-7.381, 4.352, 11.562], [-0.07, 6.611, 11.74], [-6.633, 10.171, 11.746], [-6.849, 7.594, 11.706], [-1.631, 2.46, 11.862], [-3.842, 3.624, 11.949], [-5.413, 5.415, 12.62], [-2.209, 7.935, 12.57], [2.047, 5.706, 12.757], [-8.508, 6.032, 13.175], [-2.105, 4.997, 13.203], [-8.28, 9.024, 13.184], [-4.943, 8.761, 13.234], [0.541, 3.917, 13.336], [0.367, 1.009, 13.501], [-4.137, 3.603, 14.52], [-3.912, 6.529, 14.43], [-1.534, 2.654, 14.6], [-6.66, 7.141, 14.701], [-0.33, 6.243, 14.771], [-6.57, 9.918, 14.902], [-6.827, 4.316, 14.799], [2.294, 5.292, 15.186], [-9.46, 7.907, 15.193], [-2.152, 7.617, 16.114], [-8.611, 5.7, 16.192], [0.205, 4.018, 16.222], [0.086, 1.145, 16.513], [-2.462, 4.804, 16.344], [-4.942, 8.312, 16.46], [-7.756, 9.097, 16.925], [-2.664, 1.936, 16.781], [-5.138, 5.509, 16.535], [1.941, 5.159, 17.917], [-4.458, 3.37, 17.848], [-6.946, 6.867, 17.822], [-0.758, 5.96, 18.076], [-7.143, 4.093, 18.062], [-9.756, 7.75, 18.082], [-9.854, 4.929, 18.375], [-0.903, 3.119, 18.378], [-3.44, 6.743, 18.256], [-0.162, 0.899, 19.491], [-2.741, 4.547, 19.453], [-5.3, 8.127, 19.44], [-2.911, 1.702, 19.773], [-5.463, 5.316, 19.67], [-8.033, 8.972, 19.791], [0.774, 4.318, 20.046], [-1.774, 7.927, 19.985], [-8.175, 6.146, 19.983], [-1.086, 5.713, 21.157], [-7.485, 3.899, 21.06], [-10.057, 7.535, 21.137], [-3.768, 6.53, 21.388], [-6.326, 10.175, 21.363], [-1.209, 2.893, 21.378], [2.503, 5.531, 21.636], [-3.885, 3.687, 21.613], [-6.497, 7.36, 21.601], [0.657, 6.926, 22.74], [-5.756, 5.111, 22.599], [-8.352, 8.779, 22.74], [-2.088, 7.707, 22.975], [-8.504, 5.929, 22.95], [0.484, 4.095, 23.031]]}}, {"contact_face": "(0001)", "contact_strains_percent": [-1.2, -3.1], "area_angstrom2": 84.0, "formula": "Ga73P53Ti61", "electron_barrier_eV": 1.02, "hole_barrier_eV": 1.21, "interface_energy_J_per_m2": 0.3, "rough_electron_barriers_at_the_semiconductors_upper_and_lower_faces_from_the_field_in_its_middle_eV": [1.1, 0.94], "k_mesh": [4, 4, 1], "largest_force_eV_per_angstrom": 0.061, "relaxation_settled": true, "thickest_mixed_layer_angstrom": 2.3, "contact_atoms": 89, "contact_atoms_over_3.6_angstrom_from_the_semiconductors": 52, "structure_from_the_learned_potential": {"lattice_angstrom": [[-7.707, 0.0, 0.0], [-3.854, -10.9, 0.0], [5.057, 4.274, 39.93]], "species": ["Ti", "Ti", "Ti", "Ga", "Ga", "Ga", "Ga", "Ti", "Ga", "Ti", "Ti", "Ti", "Ti", "Ti", "P", "Ga", "P", "Ti", "Ga", "Ti", "Ti", "Ti", "Ti", "Ti", "P", "P", "Ga", "Ti", "P", "P", "Ga", "P", "Ga", "P", "Ga", "Ga", "Ga", "Ga", "P", "Ga", "Ga", "P", "P", "P", "Ga", "P", "Ga", "P", "Ga", "P", "Ga", "P", "Ga", "P", "Ga", "P", "Ga", "P", "Ga", "P", "Ga", "P", "Ga", "P", "Ga", "P", "Ga", "P", "Ga", "P", "Ga", "P", "Ga", "P", "Ga", "P", "Ga", "P", "Ga", "P", "Ga", "P", "Ga", "P", "Ga", "P", "Ga", "P", "Ga", "P", "Ga", "P", "Ga", "P", "Ga", "P", "Ga", "P", "Ga", "P", "P", "P", "P", "P", "Ga", "Ga", "Ga", "Ga", "Ga", "Ga", "Ga", "P", "Ga", "P", "P", "P", "Ti", "P", "Ti", "P", "Ga", "P", "Ti", "Ti", "Ti", "P", "P", "Ti", "Ga", "Ti", "Ti", "Ga", "Ti", "Ga", "Ga", "Ga", "Ti", "Ti", "Ti", "Ti", "Ti", "Ti", "Ga", "Ga", "Ga", "Ga", "Ga", "Ti", "Ti", "Ti", "Ti", "Ti", "Ti", "Ti", "Ti", "Ti", "Ti", "Ga", "Ga", "Ga", "Ga", "Ga", "Ti", "Ti", "Ti", "Ti", "Ti", "Ti", "Ti", "Ti", "Ti", "Ti", "Ga", "Ga", "Ga", "Ga", "Ga", "Ti", "Ti", "Ti", "Ti", "Ti", "Ti", "Ti", "Ti", "Ti", "Ti"], "cartesian_positions_angstrom": [[-4.488, -8.691, -15.221], [-8.328, -6.209, -15.138], [-4.54, 0.169, -15.172], [-5.763, -1.995, -14.976], [-5.783, -6.534, -15.035], [-2.27, -4.247, -14.979], [-9.672, -8.518, -15.036], [-8.306, -2.281, -15.053], [-1.966, 0.015, -15.019], [-4.85, -4.252, -14.36], [-7.246, -8.701, -13.648], [-7.254, 0.06, -13.523], [-3.28, -6.417, -13.562], [-3.093, -2.083, -13.492], [-8.618, -6.742, -12.838], [-4.876, -8.601, -12.67], [-8.41, -1.93, -12.56], [-8.777, -4.306, -12.433], [-4.763, 0.005, -12.539], [-6.242, -5.976, -12.365], [-6.022, -2.551, -12.257], [-10.029, -8.718, -12.104], [-2.04, 0.061, -11.748], [-3.766, -4.247, -11.663], [-4.082, -6.848, -11.243], [-3.85, -1.678, -11.167], [-7.064, -8.277, -11.045], [-9.407, -6.716, -10.588], [-5.716, -3.923, -9.883], [-1.843, -4.163, -9.902], [-7.617, 0.056, -10.055], [-9.595, -9.354, -9.678], [-7.351, -5.518, -9.748], [-5.878, -9.614, -9.488], [-3.959, -0.034, -9.393], [-3.877, -5.377, -9.293], [-1.818, -2.756, -7.86], [-5.798, -2.712, -7.749], [-7.664, -1.296, -7.92], [-9.638, -8.142, -7.66], [-5.843, -8.182, -7.61], [-7.708, -6.743, -7.71], [-3.902, -6.824, -7.536], [-3.817, -1.478, -7.618], [-7.72, -5.427, -5.74], [-9.621, -9.562, -5.796], [-3.859, -5.372, -5.69], [-5.764, -9.581, -5.749], [-3.835, -0.029, -5.757], [-5.812, -4.07, -5.809], [0.016, -0.058, -5.851], [-1.907, -4.054, -5.846], [-5.781, -2.725, -3.854], [-7.708, -6.812, -3.854], [-1.927, -2.725, -3.854], [-3.854, -6.812, -3.854], [-5.781, -8.175, -3.854], [-3.854, -1.362, -3.854], [-9.634, -8.175, -3.854], [-7.708, -1.362, -3.854], [-3.854, 0.0, -1.927], [-5.781, -4.088, -1.927], [0.0, 0.0, -1.927], [-1.927, -4.088, -1.927], [-3.854, -5.45, -1.927], [-5.781, -9.538, -1.927], [-7.708, -5.45, -1.927], [-9.634, -9.538, -1.927], [-5.781, -8.175, 0.0], [-3.854, -1.362, 0.0], [-9.634, -8.175, 0.0], [-7.708, -1.362, 0.0], [-1.927, -2.725, 0.0], [-3.854, -6.812, 0.0], [-5.781, -2.725, 0.0], [-7.708, -6.812, 0.0], [-3.854, -5.45, 1.927], [-5.781, -9.538, 1.927], [-7.708, -5.45, 1.927], [-9.634, -9.538, 1.927], [-7.708, 0.0, 1.927], [-1.927, -4.088, 1.927], [-3.854, 0.0, 1.927], [-5.781, -4.088, 1.927], [-1.927, -2.725, 3.854], [-3.854, -6.812, 3.854], [-5.781, -2.725, 3.854], [-7.708, -6.812, 3.854], [-9.634, -8.175, 3.854], [-7.708, -1.362, 3.854], [-5.781, -8.175, 3.854], [-3.854, -1.362, 3.854], [-7.701, -0.028, 5.794], [-1.92, -4.058, 5.791], [-3.886, -0.049, 5.799], [-5.782, -4.038, 5.846], [-7.684, -5.408, 5.742], [-9.633, -9.556, 5.768], [-3.863, -5.406, 5.726], [-5.802, -9.607, 5.761], [-3.875, -6.931, 7.528], [-7.658, -6.761, 7.651], [-3.907, -1.382, 7.787], [-7.73, -1.317, 7.792], [-9.539, -8.181, 7.672], [-5.835, -8.218, 7.638], [-1.954, -2.731, 7.76], [-5.846, -2.726, 7.854], [-3.936, -5.492, 9.263], [-7.537, 0.262, 9.569], [-3.913, 0.035, 9.672], [-1.953, -4.187, 9.614], [-7.676, -5.589, 9.705], [-5.786, -9.553, 9.653], [-9.511, -9.215, 9.755], [-5.805, -3.989, 9.968], [-9.435, -6.914, 11.339], [-4.221, -6.71, 11.384], [-3.58, -4.256, 11.464], [-3.595, -1.656, 11.504], [-6.318, -8.172, 11.511], [-7.391, -0.762, 11.668], [-6.446, -5.657, 12.166], [-1.903, 0.084, 12.17], [-5.817, -2.485, 12.234], [-9.279, -4.746, 12.809], [-9.76, -8.471, 13.0], [-2.834, -2.726, 13.683], [-4.266, -0.487, 13.628], [-3.382, -6.438, 13.746], [-10.597, -10.529, 13.805], [-8.178, -1.749, 13.743], [-7.429, -8.896, 13.83], [-4.869, -4.305, 13.926], [-4.844, -8.732, 13.885], [-8.319, -6.523, 14.088], [-7.378, -4.069, 14.231], [-2.004, -0.036, 15.113], [-5.935, -6.485, 15.212], [-5.784, -2.063, 15.179], [-2.074, -4.536, 15.426], [-9.799, -8.532, 15.425], [-7.175, -8.703, 16.605], [-3.387, -6.524, 16.697], [-7.163, -4.366, 16.807], [-3.271, -2.173, 16.523], [-7.151, 0.032, 16.566], [-4.652, -8.714, 16.613], [-8.484, -6.527, 16.768], [-4.641, -4.326, 16.643], [-8.423, -2.195, 16.517], [-4.597, 0.04, 16.564], [-2.024, -0.017, 17.956], [-9.776, -8.721, 18.049], [-5.9, -6.546, 18.036], [-2.075, -4.334, 18.058], [-5.853, -2.13, 17.996], [-4.629, -8.718, 19.389], [-8.483, -6.535, 19.463], [-4.626, -4.333, 19.416], [-8.457, -2.16, 19.348], [-4.608, 0.012, 19.371], [-7.177, -8.715, 19.385], [-3.336, -6.529, 19.432], [-7.176, -4.348, 19.435], [-3.307, -2.158, 19.37], [-7.166, 0.015, 19.347], [-2.017, 0.012, 20.764], [-9.758, -8.74, 20.79], [-5.892, -6.549, 20.782], [-2.052, -4.334, 20.773], [-5.896, -2.133, 20.765], [-7.172, -8.714, 22.155], [-3.313, -6.522, 22.119], [-7.168, -4.353, 22.096], [-3.316, -2.165, 22.116], [-7.157, 0.016, 22.164], [-4.622, -8.699, 22.184], [-8.474, -6.536, 22.186], [-4.631, -4.342, 22.189], [-8.476, -2.175, 22.138], [-4.582, 0.011, 22.166], [-1.926, 0.024, 23.483], [-9.791, -8.762, 23.596], [-5.906, -6.574, 23.544], [-2.053, -4.33, 23.531], [-5.954, -2.092, 23.567]]}, "structure_relaxed_in_r2scan": {"lattice_angstrom": [[-7.707, 0.0, 0.0], [-3.854, -10.9, 0.0], [5.039, 4.296, 40.005]], "species": ["Ti", "Ti", "Ti", "Ga", "Ga", "Ga", "Ga", "Ti", "Ga", "Ti", "Ti", "Ti", "Ti", "Ti", "P", "Ga", "P", "Ti", "Ga", "Ti", "Ti", "Ti", "Ti", "Ti", "P", "P", "Ga", "Ti", "P", "P", "Ga", "P", "Ga", "P", "Ga", "Ga", "Ga", "Ga", "P", "Ga", "Ga", "P", "P", "P", "Ga", "P", "Ga", "P", "Ga", "P", "Ga", "P", "Ga", "P", "Ga", "P", "Ga", "P", "Ga", "P", "Ga", "P", "Ga", "P", "Ga", "P", "Ga", "P", "Ga", "P", "Ga", "P", "Ga", "P", "Ga", "P", "Ga", "P", "Ga", "P", "Ga", "P", "Ga", "P", "Ga", "P", "Ga", "P", "Ga", "P", "Ga", "P", "Ga", "P", "Ga", "P", "Ga", "P", "Ga", "P", "P", "P", "P", "P", "Ga", "Ga", "Ga", "Ga", "Ga", "Ga", "Ga", "P", "Ga", "P", "P", "P", "Ti", "P", "Ti", "P", "Ga", "P", "Ti", "Ti", "Ti", "P", "P", "Ti", "Ga", "Ti", "Ti", "Ga", "Ti", "Ga", "Ga", "Ga", "Ti", "Ti", "Ti", "Ti", "Ti", "Ti", "Ga", "Ga", "Ga", "Ga", "Ga", "Ti", "Ti", "Ti", "Ti", "Ti", "Ti", "Ti", "Ti", "Ti", "Ti", "Ga", "Ga", "Ga", "Ga", "Ga", "Ti", "Ti", "Ti", "Ti", "Ti", "Ti", "Ti", "Ti", "Ti", "Ti", "Ga", "Ga", "Ga", "Ga", "Ga", "Ti", "Ti", "Ti", "Ti", "Ti", "Ti", "Ti", "Ti", "Ti", "Ti"], "cartesian_positions_angstrom": [[-4.495, -8.67, -15.226], [-8.32, -6.255, -15.157], [-4.482, 0.162, -15.255], [-5.733, -1.986, -15.006], [-5.766, -6.503, -15.142], [-2.247, -4.264, -15.041], [-9.665, -8.55, -15.099], [-8.282, -2.3, -15.088], [-1.921, -0.005, -15.046], [-4.819, -4.249, -14.362], [-7.215, -8.71, -13.697], [-7.194, 0.061, -13.614], [-3.3, -6.417, -13.592], [-3.095, -2.092, -13.526], [-8.619, -6.764, -12.834], [-4.835, -8.685, -12.652], [-8.386, -1.918, -12.623], [-8.761, -4.338, -12.468], [-4.727, 0.042, -12.604], [-6.192, -6.087, -12.524], [-6.0, -2.513, -12.196], [-9.993, -8.713, -12.146], [-1.956, -0.023, -11.724], [-3.748, -4.191, -11.706], [-4.064, -6.827, -11.273], [-3.849, -1.635, -11.2], [-7.026, -8.325, -11.101], [-9.364, -6.764, -10.526], [-5.72, -3.822, -9.862], [-1.859, -4.161, -9.927], [-7.669, -0.006, -9.952], [-9.638, -9.387, -9.699], [-7.31, -5.448, -9.856], [-5.913, -9.606, -9.475], [-3.986, -0.028, -9.392], [-3.903, -5.349, -9.333], [-1.847, -2.789, -7.87], [-5.804, -2.702, -7.738], [-7.695, -1.313, -7.842], [-9.652, -8.156, -7.688], [-5.875, -8.155, -7.633], [-7.739, -6.721, -7.78], [-3.912, -6.812, -7.57], [-3.828, -1.465, -7.603], [-7.735, -5.441, -5.784], [-9.629, -9.551, -5.791], [-3.866, -5.389, -5.711], [-5.774, -9.552, -5.756], [-3.838, -0.012, -5.759], [-5.817, -4.077, -5.801], [0.001, -0.043, -5.836], [-1.923, -4.059, -5.828], [-5.781, -2.725, -3.854], [-7.708, -6.812, -3.854], [-1.927, -2.725, -3.854], [-3.854, -6.812, -3.854], [-5.781, -8.175, -3.854], [-3.854, -1.362, -3.854], [-9.634, -8.175, -3.854], [-7.708, -1.362, -3.854], [-3.854, 0.0, -1.927], [-5.781, -4.088, -1.927], [0.0, 0.0, -1.927], [-1.927, -4.088, -1.927], [-3.854, -5.45, -1.927], [-5.781, -9.538, -1.927], [-7.708, -5.45, -1.927], [-9.634, -9.538, -1.927], [-5.781, -8.175, 0.0], [-3.854, -1.362, 0.0], [-9.634, -8.175, 0.0], [-7.708, -1.362, 0.0], [-1.927, -2.725, 0.0], [-3.854, -6.812, 0.0], [-5.781, -2.725, 0.0], [-7.708, -6.812, 0.0], [-3.854, -5.45, 1.927], [-5.781, -9.538, 1.927], [-7.708, -5.45, 1.927], [-9.634, -9.538, 1.927], [-7.708, 0.0, 1.927], [-1.927, -4.088, 1.927], [-3.854, 0.0, 1.927], [-5.781, -4.088, 1.927], [-1.927, -2.725, 3.854], [-3.854, -6.812, 3.854], [-5.781, -2.725, 3.854], [-7.708, -6.812, 3.854], [-9.634, -8.175, 3.854], [-7.708, -1.362, 3.854], [-5.781, -8.175, 3.854], [-3.854, -1.362, 3.854], [-7.697, -0.032, 5.808], [-1.915, -4.054, 5.792], [-3.884, -0.049, 5.805], [-5.782, -4.044, 5.838], [-7.69, -5.412, 5.756], [-9.631, -9.55, 5.775], [-3.855, -5.405, 5.734], [-5.798, -9.605, 5.745], [-3.864, -6.915, 7.538], [-7.657, -6.759, 7.666], [-3.898, -1.398, 7.769], [-7.719, -1.313, 7.809], [-9.539, -8.178, 7.688], [-5.83, -8.203, 7.606], [-1.941, -2.736, 7.779], [-5.846, -2.735, 7.863], [-3.952, -5.486, 9.294], [-7.545, 0.277, 9.595], [-3.897, 0.004, 9.668], [-1.923, -4.198, 9.62], [-7.644, -5.586, 9.733], [-5.796, -9.554, 9.575], [-9.487, -9.232, 9.771], [-5.826, -3.972, 9.991], [-9.382, -6.976, 11.35], [-4.185, -6.728, 11.371], [-3.524, -4.26, 11.479], [-3.588, -1.706, 11.46], [-6.389, -8.209, 11.396], [-7.342, -0.725, 11.712], [-6.448, -5.762, 12.227], [-1.914, 0.024, 12.198], [-5.812, -2.529, 12.218], [-9.186, -4.729, 12.75], [-9.786, -8.469, 13.072], [-2.838, -2.697, 13.656], [-4.292, -0.482, 13.616], [-3.358, -6.401, 13.717], [-10.6, -10.562, 13.864], [-8.191, -1.776, 13.784], [-7.446, -8.909, 13.727], [-4.833, -4.3, 13.93], [-4.847, -8.7, 13.894], [-8.333, -6.528, 14.131], [-7.339, -4.091, 14.227], [-2.014, 0.01, 15.153], [-5.907, -6.488, 15.202], [-5.789, -2.074, 15.183], [-2.079, -4.497, 15.411], [-9.815, -8.504, 15.471], [-7.191, -8.699, 16.577], [-3.378, -6.498, 16.702], [-7.158, -4.342, 16.803], [-3.271, -2.153, 16.514], [-7.168, 0.055, 16.596], [-4.654, -8.675, 16.669], [-8.48, -6.502, 16.819], [-4.629, -4.315, 16.656], [-8.422, -2.176, 16.564], [-4.616, 0.039, 16.559], [-2.041, 0.001, 17.945], [-9.757, -8.719, 18.049], [-5.914, -6.531, 18.051], [-2.077, -4.307, 18.034], [-5.859, -2.119, 18.022], [-4.626, -8.703, 19.422], [-8.492, -6.53, 19.493], [-4.638, -4.319, 19.422], [-8.455, -2.138, 19.366], [-4.599, 0.016, 19.378], [-7.176, -8.703, 19.393], [-3.339, -6.505, 19.42], [-7.188, -4.341, 19.438], [-3.302, -2.156, 19.383], [-7.167, 0.032, 19.391], [-2.014, 0.03, 20.816], [-9.763, -8.744, 20.812], [-5.894, -6.542, 20.8], [-2.038, -4.306, 20.801], [-5.91, -2.113, 20.762], [-7.181, -8.699, 22.179], [-3.313, -6.509, 22.106], [-7.167, -4.343, 22.126], [-3.32, -2.158, 22.144], [-7.158, 0.029, 22.255], [-4.624, -8.684, 22.203], [-8.476, -6.516, 22.202], [-4.629, -4.332, 22.171], [-8.47, -2.162, 22.139], [-4.587, 0.016, 22.162], [-1.981, 0.032, 23.504], [-9.772, -8.738, 23.603], [-5.907, -6.552, 23.562], [-2.061, -4.322, 23.512], [-5.938, -2.091, 23.594]]}}], "notes_on_the_results": {"notes": ["in all of its cells the two crystals have mixed, so the interface isn't abrupt: the barrier there is that of the mixed layer found, and not of the contact's own crystal and face, and the interface energy includes the heat of that reaction, as far as this thin cell and short search let it go", "the search could add or remove atoms at the chemical potentials given, as if from a reservoir, and the interface energy includes what that gained; had the two crystals been their only source, with pure elements left over, the same cells would give 0.75 J/m², or less if those elements reacted in turn"]}, "run_times": ["structure search with the learned potential PET-MAD, 2 runs (184 to 187 atoms): 749 to 1,051 s each on 16 vCPUs (AMD EPYC).", "r²SCAN relaxation in our DFT code, 2 runs (184 to 187 atoms): 284 to 332 s each on 16 vCPUs (AMD EPYC).", "r²SCAN single point in our DFT code (184 atoms): 891 s on 16 vCPUs (AMD EPYC).", "r²SCAN single point in our DFT code (187 atoms): 171 s on 60 vCPUs (AMD EPYC)."]}